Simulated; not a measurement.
{"formula": "SrLuCuS3", "space_group": "Cmcm", "property": "point defect", "of": {"defect": "Sr on Lu's site"}, "method": {"name": "HSE06 supercell at one k-point, with the atoms held where r²SCAN left them after a search in PBEsol, and corrected for its size", "program": "VASP 6.6.1, with our DFT code for the band gap and the permittivities, and pydefect 0.10.1 for the correction"}, "notes": ["Charges from +1 to −1 were calculated, in a supercell of 60 atoms whose images lie 10.0 Å apart. There, at one mean-value k-point, away from Γ, VASP relaxed eight defect structures with PBEsol, and then, with r²SCAN, the best at each charge that the defect held. A relaxation stops, often at its first step in the second functional, once it is predicted to gain under 4 meV more in the first or 8 meV in the second, and that gain is counted. One that runs out of steps may have up to 50 meV left. The size correction (after Kumagai and Oba) uses a static permittivity of 11.7 to 17.7 by axis.", "Only the nearest neighbours are listed, so longer bonds may be left out.", "The remaining notes are on the crystal's structure and ground state.", "r²SCAN puts Cu's and Ag's filled d levels too high, so such a compound's gap is typically 0.6 to 1.1 eV too narrow, and can close."], "caution": "Some of these results are doubtful; see the notes after them.", "structure": {"cell": {"a": 3.889, "b": 12.977, "c": 10.01}, "sites": [["Sr", "4c", 0, 0.2518, 0.25], ["Lu", "4a", 0, 0, 0], ["Cu", "4c", 0, 0.5283, 0.25], ["S", "4c", 0, 0.9256, 0.25], ["S", "8f", 0, 0.3653, 0.5648]], "relaxed_in": "r²SCAN", "starting_structure": "a measured one from the Crystallography Open Database"}, "values": {"host_band_gap_eV": 2.27, "stable_charges": [0, -1], "transition_levels": [{"charges": "0/-1", "above_valence_band_eV": null, "below_conduction_band_eV": null}]}, "ground_state": {"method": "r²SCAN", "program": "our DFT code", "energy_above_hull_meV_per_atom": 0, "magnetic_order": "none"}, "notes_on_the_results": {"notes": ["VASP then ran HSE06 on two of the defect's structures and on the perfect cell, with the atoms held. Those are the states that were stable in r²SCAN or might become so, and the hybrid hasn't tested any other charge. The valence-band top is the perfect cell's highest level, moved by r²SCAN's step from its k-point to the true top, and the gap of 2.3 eV is HSE06's by our DFT code.", "A carrier is widely spread in the hybrid. In so small a cell its exchange with itself and the size correction then make its level too deep, so that isn't settled. In our tests such acceptors came out 0.15 to 0.35 eV deeper than measured.", "As the Fermi level rises through the gap, the defect's charge goes from 0 to −1. (0/−1) isn't settled, and came out 0.07 eV above the valence-band top and 2.20 eV below the conduction-band bottom. No positive state was found to be stable in the gap.", "Counting from the valence-band top, the study from r²SCAN's energies, in the same gap, has (0/−1) shallow, about 0.05 eV from the valence-band top by a hydrogen-like model.", "At a charge of −1, it has 6 S at 2.79 to 2.88 Å and 4 Cu at 3.23 Å, where Lu had 6 S at 2.69 Å and 4 Cu at 3.19 Å. At a charge of 0, with one unpaired electron, it has 6 S at 2.79 to 2.88 Å and 4 Cu at 3.23 Å, where Lu had 6 S at 2.69 Å and 4 Cu at 3.19 Å.", "At a charge of 0 a carrier has a wide orbital, which in so small a cell gains up to 0.10 eV too much by exchange with itself, so it may be bound that much less.", "The remaining notes are on the crystal's structure and ground state.", "An estimate puts this formula's other structure higher. It rests on a stored DFT result in our DFT code's r²SCAN+rVV10, shifted by a fit to the scale of our DFT code's r²SCAN. Only the shift depends on a structure that a learned potential relaxed."], "on_the_method": {"known_error": "This sort of defect wasn't checked systematically, but donors' levels deeper than 0.1 eV were 0.3 eV from measured ones on average, and anion vacancies' 0.5 eV."}}, "run_times": {"this_property": ["Our DFT code, r²SCAN single point (12 atoms, 48 k-points): 11 s on 4 vCPUs (Intel Xeon).", "Our DFT code, HSE06 single point (12 atoms, 48 k-points): 44 s on 16 vCPUs (AMD EPYC).", "Our DFT code, r²SCAN single point with band energies (12 atoms, 96 k-points, bands at 4 k-points): 18 s on 4 vCPUs (Intel Xeon).", "Our DFT code, r²SCAN DFPT Γ-point phonons, permittivity and Born charges with their ground state (12 atoms, 81 k-points, further k-points of its own for the field's response): 51 s on 16 vCPUs (AMD EPYC).", "pydefect, finite-size charge corrections, 10 runs: 2 to 4 s each on 4 vCPUs, summing to 29 s.", "Its runs, timed or not, include those on the perfect crystal, and the semilocal search for the defect's structures."]}}